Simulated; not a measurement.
{"formula": "C12H24INaO6", "space_group": "R-3", "property": "surface energy and band edges", "of": {"face": "(1 1 -2 0)", "termination": "half a plane of H6C2, with C at 0.20 Å beneath it as cut"}, "method": {"name": "r²SCAN+rVV10 on a slab, with HSE06 for the band edges that are marked so", "program": "dft", "known_error": "In our tests on ten faces, ionisation energies were on average 0.4 eV off in HSE06 and 0.8 in r²SCAN, and up to 1.1 and 1.7 too low (MgO), and seven faces' affinities 0.3 and 0.4 eV off on average, and up to 0.9 and 1.2; the surface energy is untested."}, "notes": ["The band edges are the crystal's own, and leave out the face's states in the gap.", "The cut leaves half of one plane on each side, and a face that ends in a whole plane can have very different values.", "The cut breaks 5.3 C–O (1.43 Å) and 5.3 H–C (1.10 Å) bonds per nm², for the two new faces together.", "The slab is bare and stoichiometric. A learned potential (PET-OMat) chose its cut and starting positions, from which r²SCAN+rVV10 relaxed it, with its middle held. A reconstruction may have been missed.", "The remaining notes are on the crystal's structure and ground state.", "The gap in r²SCAN+rVV10 is typically 20 to 30% too narrow, by our tests.", "With spin–orbit coupling a gap in r²SCAN+rVV10 is usually too narrow, so it needn't be nearer the real one than the gap without."], "caution": "Some of these results are doubtful; see the notes after them.", "structure": {"cell": {"a": 10.627, "c": 12.274}, "sites": [["Na", "3a", 0, 0, 0], ["H", "18f", -0.0008, 0.4863, 0.305], ["H", "18f", 0.0159, 0.8857, 0.2509], ["H", "18f", 0.0315, 0.7316, 0.2143], ["H", "18f", 0.0216, 0.7528, 0.7202], ["C", "18f", 0.0149, 0.5262, 0.3885], ["C", "18f", 0.0411, 0.2225, 0.7852], ["O", "18f", 0.0769, 0.2079, 0.8951], ["I", "3b", 0, 0, 0.5]], "relaxed_in": "r²SCAN+rVV10", "starting_structure": "a measured one from the Crystallography Open Database", "slab": {"atoms": 132, "thickness_A": 15.9, "surface_cell": {"a": 7.37, "b": 10.23, "gamma": 93.2}}}, "values": {"surface_energy_J_per_m2": 0.22, "ionisation_energy_eV": 4.43, "electron_affinity_eV": -0.44, "ionisation_energy_hse06_eV": 4.76, "electron_affinity_hse06_eV": -0.96, "gap_at_face_eV": 2.73, "empty_surface_states_below_conduction_bottom_eV": 2.14, "tensile_surface_stress_averaged_over_directions_N_per_m": 0.1, "outer_atoms_move_out_from_slab_middle_A": {"H": {"least": -0.1, "greatest": 0.67}, "C": 0.53}}, "ground_state": {"method": "r²SCAN+rVV10", "program": "dft", "energy_above_hull_meV_per_atom": 199, "magnetic_order": "none"}, "notes_on_the_results": {"notes": ["Relaxing forms new H–O bonds of 0.97 Å.", "It moves H atoms by up to 3.5 Å, so the values are of a face that has rearranged, and may no longer end as it was cut.", "The values leave out spin–orbit coupling, which takes the crystal's gap from 4.87 to 4.64 eV, and can move both band edges.", "Another cut of this face gives 0.21 J/m², as the mean of its two sides.", "The remaining notes are on the crystal's structure and ground state.", "Its volume ends 5% smaller than in the measured structure from which it began."]}, "run_times": {"this_property": ["The learned potential PET-OMat, first guess at the structure, which DFT may not use (44 atoms): 11 s on 4 vCPUs (AMD EPYC).", "The learned potential PET-OMat, screening and relaxations of candidate slabs, 7 runs: from 9 s (at most 128 atoms) to 18 min (at most 200 atoms, 10 faces) on 16 vCPUs, summing to 54 min.", "r²SCAN+rVV10 single point, 20 runs: from 7 s (44 atoms, 30 k-points) to 17 min (220 atoms, 36 k-points, cell with vacuum) on 16 vCPUs, summing to 41 min.", "r²SCAN+rVV10 single point (44 atoms, 24 k-points): 23 s on 4 vCPUs (Intel Xeon).", "r²SCAN+rVV10 relaxation in a fixed cell, 6 runs (6 k-points, cell with vacuum): from 54 s (88 atoms, 7 steps) to 4.7 min (176 atoms, 15 steps) on 16 vCPUs (Intel Xeon), summing to 15 min.", "r²SCAN+rVV10 single point with band energies, 4 runs: from 8 s (44 atoms, 3×3×3 k-mesh, bands at 1 k-point) to 3.0 min (176 atoms, 6 k-points, bands at 17 k-points, cell with vacuum) on 16 vCPUs (Intel Xeon), summing to 5.8 min.", "HSE06 single point with band energies (44 atoms, 3×3×3 k-mesh, bands at 2 k-points): 34 s on 16 vCPUs (AMD EPYC).", "HSE06 single point, 3 runs (4 k-points, cell with vacuum): from 41 s (88 atoms) to 2.5 min (132 atoms) on 16 vCPUs, summing to 4.8 min.", "Together these used 32 vCPU-hours.", "These runs were for 5 cuts of its faces together."]}}